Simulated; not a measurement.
{"formula": "K2BaPaTe4", "space_group": "P2/m", "property": "magnetic ordering temperature, exchange couplings and magnons", "method": {"name": "r²SCAN linear response, with a classical Monte Carlo", "program": "The DFT code and UppASD 6.0.2", "known_error": "Our tests had too few crystals with such spins to give its error."}, "notes": ["These values belong to the calculated collinear order, which may well not be the real one, and another order would have others.", "The spins are turned slightly, with all the electrons free to relax, and the energy is mapped on E = −Σ J e·e over pairs of unit vectors, so a positive J favours parallel spins.", "The response is on a k-mesh of 48 points, with 172 empty bands and a smearing of 0.05 eV.", "The Curie–Weiss temperature is much rougher than an ordering temperature, and can have the wrong sign where couplings compete.", "With the same couplings, quantum spins S would have mean-field and Curie–Weiss temperatures (S + 1)/S times as large as these classical ones.", "The remaining notes are on the crystal's structure and ground state.", "Few compounds of Pa have been made, so a missing competing phase is likelier than usual.", "A partly filled 5f shell has several states in r²SCAN, and a calculation can end in one that is up to 0.1 eV per atom above the lowest, with another gap and another ranking of the magnetic orders.", "With moments on an open 5f shell, the gap in r²SCAN+rVV10 was typically one to two thirds of HSE06's in our tests, both without spin–orbit coupling, which may narrow them.", "With spin–orbit coupling a gap in r²SCAN+rVV10 is usually too narrow, so it needn't be nearer the real one than the gap without.", "r²SCAN+rVV10 can choose the wrong magnetic order, or give one to a crystal that really has none."], "caution": "Some of these results are doubtful; see the notes after them.", "structure": {"cell": {"a": 8.351, "b": 4.716, "c": 8.477, "beta": 108.39}, "sites": [["K", "1a", 0, 0, 0], ["K", "1e", 0.5, 0.5, 0], ["Ba", "1f", 0, 0.5, 0.5], ["Pa", "1g", 0.5, 0, 0.5], ["Te", "2m", 0.2738, 0, 0.7242], ["Te", "2n", 0.2857, 0.5, 0.2845]], "relaxed_in": "r²SCAN+rVV10", "starting_structure": "a calculated one from the Alexandria database"}, "values": {"neel_temperature_K": null}, "ground_state": {"method": "r²SCAN+rVV10", "program": "dft", "energy_above_hull_meV_per_atom": 29, "magnetic_order": "antiferromagnetic"}, "notes_on_the_results": {"notes": ["Because of the f moments of Pa, none of the figures below is given as a value.", "In this calculation it is an insulator. Its spins are Pa 1.00 μB, with what they induce around them. Spin–orbit coupling is left out, and the functional describes the f moments of Pa badly, so what follows may be far from the truth.", "The chief couplings in meV, each with the first atom's number of such neighbours and how their spins lie: Pa–Pa −0.85 (2 at 4.72 Å, parallel), +0.09 (2 at 8.35 Å, opposed), −0.15 (2 at 9.43 Å, parallel), −0.08 (4 at 9.59 Å, opposed), −0.04 (4 at 9.70 Å, parallel).", "All of one atom's couplings add up to: Pa −1.90 meV. In such a sum each counts as positive where it favours this order. The model fades them out between 7 and 14 Å, and each sum is of the faded ones, though the chief couplings are given whole. In the model, parallel spins lie 0.07 meV per spin above this order, with the structure held.", "Cooled in UppASD, the model ends in another collinear order, 2.0 meV per spin below this order. In that state the Pa–Pa pairs at 4.72 Å that are parallel in this order have a mean cosine of −1.00, and the Pa–Pa pairs at 8.35 Å that are opposed in this order have a mean cosine of +1.00.", "In a classical Monte Carlo (UppASD) the cooled state orders at 4.0 K, against 7.7 K in mean field. That state isn't the collinear order that was calculated. Couplings from small turns may not hold so far from the calculated order, so they suggest only that turning some spins would lower it. The Curie–Weiss temperature is −7.9 K for these classical spins.", "In our tests this response put near neighbours' couplings up to about 4 meV too far in favour of the order that it started from. With couplings as weak as these, that can decide whether the order is stable, and raise its temperature and its magnons' energies and speeds.", "The remaining notes are on the crystal's structure and ground state.", "The ground state's moments on protactinium are the spins alone, without the orbital moments that spin–orbit coupling brings. The real moments on protactinium, and their order, may be quite different, or they may vanish."]}, "run_times": {"this_property": ["r²SCAN single point (16 atoms, 30 k-points, spin-polarised, light settings): 32 s on 16 vCPUs (Intel Xeon).", "r²SCAN single point with exchange couplings (16 atoms, 48 k-points, spin-polarised): 6.0 min on 32 vCPUs (Intel Xeon).", "UppASD, classical Heisenberg Monte Carlo temperature scan with the model's ground state (2 spins and 36 couplings per cell, supercells of some thousands of spins): 45 s on 16 vCPUs (AMD EPYC).", "Together these used 3.5 vCPU-hours."]}}